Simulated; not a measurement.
{"formula": "TlMgTeI", "space_group": "P3m1", "property": "band gap", "method": {"name": "HSE06, without phonons or spin–orbit coupling, but for the values that name the coupling", "program": "dft", "known_error": "In our tests on ten halides of Tl or Pb, HSE06 without spin–orbit coupling missed the measured gap by 0.3 eV on average, either way."}, "notes": ["The change that spin–orbit coupling makes to the gap is from HSE06 made self-consistent with it.", "In our tests on five halides of Tl or Pb, HSE06's gap with the coupling was 0.4 to 1.0 eV narrower than the measured one."], "values": {"band_gap_eV": 2.44, "gap_type": "indirect", "valence_top_at": "A", "conduction_bottom_at": "L", "least_direct_gap_eV": 2.78, "least_direct_gap_at": "A", "band_gap_with_spin_orbit_eV": 2.01, "least_direct_gap_with_spin_orbit_eV": 2.53}, "structure": {"cell": {"a": 4.543, "c": 8.291}, "sites": [["Tl", "1a", 0, 0, 0], ["Mg", "1b", "1/3", "2/3", 0.4072], ["Te", "1c", "2/3", "1/3", 0.2857], ["I", "1b", "1/3", "2/3", 0.7385]], "relaxed_in": "r²SCAN+rVV10", "starting_structure": "a calculated one from the Alexandria database"}, "ground_state": {"method": "r²SCAN+rVV10", "program": "dft", "energy_above_hull_meV_per_atom": 55, "band_gap_eV": 2.13, "band_gap_with_spin_orbit_eV": 1.75, "magnetic_order": "none"}, "run_times": {"this_property": ["HSE06 single point with band energies, 2 runs (4 atoms): 13 s (36 k-points, bands at 3 k-points) and 38 s (75 k-points, bands at 5 k-points) on 16 vCPUs (Intel Xeon).", "HSE06+SOC single point with band energies (4 atoms, 36 k-points, bands at 3 k-points): 2.2 min on 16 vCPUs (Intel Xeon).", "Together these used 49 vCPU-minutes."]}}